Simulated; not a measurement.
{"formula": "Hg3BeS4", "space_group": "I-42m", "property": "quasiparticle band gap", "method": {"name": "G₀W₀ from r²SCAN, without phonons or spin–orbit coupling, but for the values that name the coupling", "program": "dft", "known_error": "In our tests on 16 semiconductors with heavy atoms, none an oxide, G₀W₀ from r²SCAN missed the measured band gap by 0.2 eV on average without spin–orbit coupling, and by 0.13 with it."}, "notes": ["For the gap with spin–orbit coupling, each band edge is moved as the coupling moves it in r²SCAN.", "The DFT code gives the quasiparticle levels, and our own scripts extrapolate them in plane waves and k-points and interpolate them onto a denser mesh of k-points."], "values": {"band_gap_eV": 1.46, "gap_type": "direct", "valence_top_at": "Γ", "conduction_bottom_at": "Γ", "least_direct_gap_eV": 1.46, "numerical_error_eV": 0.08, "quasiparticle_weight_at_valence_top": 0.74, "quasiparticle_weight_at_conduction_bottom": 0.77, "gap_between_the_same_states_in_r²SCAN_eV": 0.79, "gap_between_the_same_states_with_bare_exchange_eV": 6.6, "band_gap_with_spin_orbit_eV": 1.44, "least_direct_gap_with_spin_orbit_eV": 1.44}, "structure": {"cell": {"a": 5.661, "c": 11.19}, "sites": [["Hg", "2a", 0, 0, 0], ["Hg", "4d", 0, 0.5, 0.25], ["Be", "2b", 0, 0, 0.5], ["S", "8i", 0.2164, 0.2164, 0.39]], "relaxed_in": "r²SCAN", "starting_structure": "a calculated one from the Open Quantum Materials Database"}, "ground_state": {"method": "r²SCAN", "program": "dft", "energy_above_hull_meV_per_atom": 50, "band_gap_eV": 0.79, "band_gap_with_spin_orbit_eV": 0.78, "magnetic_order": "none"}, "notes_on_the_results": {"notes": ["On 75 k-points, with the screening and the empty bands cut off at 100 eV, G₀W₀'s gap is an unconverged 1.24 eV. Extrapolating the mesh, from 32 and 75 points, changes that by +0.07 eV. Extrapolating the basis, by runs with harder PAW files and cutoffs of up to 260 eV on a coarser mesh, and by a remainder that is fitted to higher cutoffs in small cells, changes it by +0.14 eV. The numerical error is about ±0.08 eV, mostly from the k-mesh.", "Spin–orbit coupling changes r²SCAN's gap by under 0.02 eV."]}, "run_times": {"this_property": ["G₀W₀@r²SCAN quasiparticle energies with their ground state, 5 runs (8 atoms): from 11 s (4 k-points, 450 bands, 100 eV screening cutoff) to 1.8 min (4 k-points, 1,751 bands, 260 eV screening cutoff) on 4 vCPUs (Intel Xeon), summing to 3.6 min.", "G₀W₀@r²SCAN quasiparticle energies with their ground state (8 atoms, 75 k-points, 450 bands, 100 eV screening cutoff): 42 s on 16 vCPUs (Intel Xeon).", "r²SCAN single point with band energies (8 atoms, 147 k-points, bands at 11 k-points): 13 s on 4 vCPUs (Intel Xeon).", "r²SCAN+SOC single point with band energies (8 atoms, 75 k-points, with a search for the band edges over many further k-points): 10 s on 16 vCPUs (AMD EPYC).", "Together these used 29 vCPU-minutes."]}}